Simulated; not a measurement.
{"formula": "La3IrO7", "space_group": "Cmcm", "property": "vacancy", "of": {"defect": "Ir vacancy", "charge": 0}, "method": {"name": "r²SCAN supercell, relaxed in a fixed cell", "program": "dft", "known_error": "In 25 pure metals the vacancy's energy was 0.3 eV from the measured one on average and up to 1.1 eV off, and five vacancies other than O's in compounds with a gap were 0.2 to 1.1 eV too low; no alloy or metallic compound was checked, and of magnetic compounds only two oxides, whose O vacancies were 0.3 and 0.9 eV too high."}, "notes": ["Those differ slightly, which adds to the error of any difference between the runs, and can by itself fail a check.", "Only the neutral defect was calculated, though in a crystal with a gap a charged one may cost less.", "The values leave out spin–orbit coupling.", "The remaining notes are on the crystal's structure and ground state.", "The ground state's band edges weren't searched for again with spin–orbit coupling, so its gap with that may be too wide. The ground state's two gaps alone don't show whether spin–orbit coupling has inverted the bands.", "The magnetic orders were compared without spin–orbit coupling, which is strong on Ir, and can change which is lowest.", "r²SCAN can choose the wrong magnetic order, or give one to a crystal that really has none."], "caution": "The crystal's structure or ground state is in some doubt; see the notes after the results.", "values": {"formation_energy_with_its_atom_put_in_its_element_eV": null, "element_as": null, "change_of_net_moment_muB": null}, "structure": {"cell": {"a": 11.26, "b": 7.448, "c": 7.61}, "sites": [["La", "4a", 0, 0, 0], ["La", "8g", 0.2209, 0.3153, 0.25], ["Ir", "4b", 0, 0.5, 0], ["O", "4c", 0, 0.4112, 0.25], ["O", "8g", 0.13, 0.0309, 0.25], ["O", "16h", 0.1249, 0.3198, 0.5418]], "relaxed_in": "r²SCAN", "starting_structure": "a calculated one from the Materials Project"}, "ground_state": {"method": "r²SCAN", "program": "dft", "energy_above_hull_meV_per_atom": 0, "magnetic_order": "antiferromagnetic"}, "notes_on_the_results": {"notes": ["Its energy isn't settled. The crystal itself has a lower form, into which the defect lets it relax. With the atom put back, the supercell of 88 atoms relaxes to 4 meV per atom under the crystal, or 0.33 eV in all. There O has moved furthest, by 0.27 Å, and to within 0.1 Å the space group is P2_1/c. In a supercell of 88 atoms that repeats every 10.2 Å, the calculation gave 4.25 eV for the vacancy, against fcc Ir (space group Fm-3m). That is after 0.45 eV was taken off, by an estimate, for electrons or holes that crowd the bands. The vacancy is set against the supercell relaxed without it, which lies 0.33 eV under the undistorted crystal. The cell's net moment changed by 4.98 μB. A lone vacancy's energy in this crystal may be very different, so nothing here counts as a value. A learned potential (PET-OMat) finds the crystal itself ready to distort, as DFT does, so DFT started from the undistorted crystal. There was no general search for other minima, and one may be lower. Six further starting structures for DFT had a new bond or two between the vacancy's anions. Those gave no clearly lower form.", "The remaining notes are on the crystal's structure and ground state.", "Without a U, the gap in r²SCAN of a compound with moments on an open d shell can be several times too narrow.", "By the formula's charges, its Ir has four 5d electrons, and in an octahedron spin–orbit coupling usually leaves such an ion with no moment (J = 0). So the real crystal may well have no moments on Ir, and no order of them. In our tests K₂OsBr₆ and Ba₂YIrO₆ kept their moments even with the coupling, though both are really non-magnetic (Warzanowski et al., doi:10.1103/PhysRevB.108.125120, 2023; and Hammerath et al., arXiv:1707.06027, 2017)."]}, "run_times": {"this_property": ["The learned potential PET-OMat, relaxations of a supercell with a vacancy (87 atoms, 1 defect position): 74 s on 16 vCPUs (Intel Xeon).", "r²SCAN relaxation in a fixed cell, 7 runs (87 atoms, 8 k-points, spin-polarised): from 3.0 min (10 steps) to 7.7 min (21 steps) on 16 vCPUs (AMD EPYC), summing to 38 min.", "r²SCAN single point, 11 runs (spin-polarised): from 16 s (44 atoms, 16 k-points) to 2.2 min (88 atoms, 32 k-points) on 16 vCPUs (AMD EPYC), summing to 14 min.", "r²SCAN relaxation in a fixed cell (88 atoms, 8 k-points, spin-polarised, 8 steps): 18 min on 16 vCPUs (AMD EPYC).", "Together these used 19 vCPU-hours.", "Its runs, timed or not, include those on the perfect crystal, but not any shared ones behind its element's energy."]}}